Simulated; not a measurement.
{"property": "core-level binding energies and their shifts (XPS)", "surface": "bare Pt(111)", "species": "MeOH (methanol), adsorbed whole. Its O is bonded to 1 Pt of the surface.", "structure_from": "r²SCAN+rVV10 in our DFT code relaxed it, after a search with a learned potential. It's the lowest structure found in which the adsorbate stays whole, and its reactions, which may lead lower, weren't searched for. In that functional it lies at -0.71 eV from the clean slab and the free adsorbate.", "series": ["Core levels after adsorption of water and the alcohols, ROH, on bare Pt(111), changing the group R", "Core levels after adsorption of MeOH on the close-packed faces of bare metals, changing the metal"], "slab": "The slab was cut from the bulk crystal, with 4 atomic layers. The lowest 2 are held at the bulk's places. Here its cell has 64 Pt, C, O and 4 H in all, on 1.07 nm², which makes 0.94 of the added species per nm².", "definition": "A binding energy is the energy that takes one electron out of that atom's core shell, with the other electrons relaxed and the nuclei held, as in the main line of an X-ray photoelectron spectrum (XPS). It counts from the Fermi level. For a shift from a gas, the clean face's work function is added. A shift is this line less the other, so that a positive one is a higher binding energy. Its initial-state part is the change in the depth of the shell's Kohn–Sham level without a hole, and its final-state part is the rest, which is negative where the hole is better screened. Satellites, multiplets and vibrations are left out.", "method": "Plane-wave PAW DFT in VASP 6.6.1, in r²SCAN, RPBE and PBEsol, all on that one structure, with a cutoff of 450 eV, real-space projectors, Gaussian smearing of 0.15 eV, a Γ-centred 3×3 mesh, and the Coulomb kernel cut off across the vacuum. The PAW files are Pt, C, O and H. Each energy is the difference of two self-consistent total energies, with and without the hole (ΔSCF). The hole is spherical and has no spin, and the rest of the core is frozen. The runs have no spin. The electron goes to the Fermi level. Our own classical correction, for a charge and its mirror image with the calculated dipole, takes out the repulsion of the hole's periodic images. Charges are Bader's, from critic2, and count the hole's own. They're only a rough guide to a shift, since a hole makes its atom's basin swell, and the border between two atoms of one element moves easily. So a species' gain of Bader electrons overstates what the hole draws from the slab, most of all where its atom is bonded to the surface. A bond here is a distance within about 0.4 Å of the sum of two covalent radii.", "scale": "The calculation gives only differences, so each functional is made to match one measured line of each element, which no shift depends on: O 1s at 539.9 eV in H2O gas (as given by Ozaki et al., 2016); C 1s at 290.84 eV in CH4 gas (as given by Wang and Chong, 2025); Pt 4f7/2 at 71.07 eV from the Fermi level in platinum (as given by NIST Technical Note 1289).", "known_errors": "Our lab check was on faces of metals, clean and with atoms or small molecules. r²SCAN missed 19 measured shifts of the substrate's own top atoms by 0.07 eV on average, or 20% of their mean size (RPBE by 0.06 eV and PBEsol by 0.06 eV), and by 0.1 at most, and had the right sign in 15 of the 15 of 0.2 eV or more. It missed 34 binding energies by 0.20 eV on average, or 0.05% (RPBE by 0.26 eV and PBEsol by 0.27 eV), and by 0.7 at most. In a change of those from one species or surface to another it missed by 0.29 eV, or 23% of the changes' mean size. That met our own marks. On the molecules by which we chose the PAW files, r²SCAN's shifts differed on average from those of all-electron PySCF, whose whole core relaxes, by 0.03 eV for O (2%; 8 molecules; 0.05 eV in the final-state part alone), 0.05 eV for C (1%; 10 molecules; 0.03 eV in the final-state part alone) and 0.03 eV for Pt (2%; 3 molecules; 0.05 eV in the final-state part alone). In tests on Al, Cu or Ru, a line moved by 0.02 eV on average and 0.07 at most with the holes twice as far apart, at the same coverage (6 holes, in PBEsol); by 0.01 eV on average and 0.02 at most with a finer k-mesh (6 holes, in PBEsol); by 0.04 eV on average and 0.14 at most with a cutoff of 600 eV and exact projectors (6 holes, in r²SCAN). At the top of a tall species the holes' distance moved one by 0.11 eV. No thicker slab of a metal was tested. No shift of a surface species from a free molecule was checked against measurements, and such a one also has the error of the face's vacuum level. The lines are for this coverage, and include the field of the species in the other cells. In three PBEsol tests outside metals, a quarter of the coverage moved a line by 0.14 to 0.37 eV, or 14 to 27% of the species' change to the vacuum level. A line also depends on its structure: bonds 0.02 Å shorter moved one molecule's Hf 4f by 0.22 eV.", "substrate": {"about": "Its own lines are of a hole in a supercell of 64 atoms of the bulk crystal, at the slab's calculated lattice. The scales' crystals have lattices of their own, so even a pure metal's line can differ a little from the one that sets its scale.", "binding_energy_eV": {"Pt 4f7/2": {"r²SCAN": 71.06, "RPBE": 71.06, "PBEsol": 71.06}}, "clean_face's_work_function_eV": {"r²SCAN": 5.79, "RPBE": 5.53, "PBEsol": 5.84}, "work_function_with_the_species_in_r²SCAN_eV": 4.98}, "lines": [{"line": "O 1s", "atom": "O1", "which_is": "O in MeOH, bonded to H and C, and to Pt of the surface", "atoms_like_it_with_itself": 1, "bond_lengths_ang": {"H": [0.97], "C": [1.44], "surface Pt": [2.27]}, "height_over_the_clean_face's_outermost_heavy_atom_ang": 2.3, "binding_energy_eV": {"r²SCAN": 532.52, "RPBE": 532.55, "PBEsol": 532.53}, "shifts": [{"from": "free MeOH's O bonded to H and C", "eV": {"r²SCAN": -0.8, "RPBE": -1.0, "PBEsol": -0.81}, "initial-state_part_in_r²SCAN_eV": 2.73, "final-state_part_in_r²SCAN_eV": -3.53}], "in_r²SCAN": {"bader_charge_without_and_with_the_hole_e": [-1.13, -0.79], "species'_gain_of_bader_electrons_with_the_hole": 0.37, "correction_for_the_hole's_images_already_included_eV": -0.05}}, {"line": "C 1s", "atom": "C2", "which_is": "C in MeOH, bonded to 3 H and O", "atoms_like_it_with_itself": 1, "bond_lengths_ang": {"H": [1.09, 1.09, 1.09], "O": [1.44]}, "height_over_the_clean_face's_outermost_heavy_atom_ang": 3.0, "binding_energy_eV": {"r²SCAN": 285.73, "RPBE": 285.73, "PBEsol": 285.59}, "shifts": [{"from": "free MeOH's C bonded to 3 H and O", "eV": {"r²SCAN": -0.99, "RPBE": -1.17, "PBEsol": -1.06}, "initial-state_part_in_r²SCAN_eV": 1.54, "final-state_part_in_r²SCAN_eV": -2.53}], "in_r²SCAN": {"bader_charge_without_and_with_the_hole_e": [0.41, -0.64], "species'_gain_of_bader_electrons_with_the_hole": 0.34, "correction_for_the_hole's_images_already_included_eV": -0.1}}, {"line": "Pt 4f7/2", "atom": "Pt3", "which_is": "surface Pt bonded to 9 Pt, and to O of the species", "atoms_like_it_with_itself": 1, "bond_lengths_ang": {"Pt": "2.79 to 2.82", "species O": [2.27]}, "height_over_the_clean_face's_outermost_heavy_atom_ang": 0.0, "binding_energy_eV": {"r²SCAN": 70.98, "RPBE": 70.94, "PBEsol": 70.96}, "shifts": [{"from": "the substrate's own line", "eV": {"r²SCAN": -0.08, "RPBE": -0.12, "PBEsol": -0.1}, "initial-state_part_in_r²SCAN_eV": -0.05, "final-state_part_in_r²SCAN_eV": -0.03}], "in_r²SCAN": {"bader_charge_without_and_with_the_hole_e": [0.1, 0.13], "correction_for_the_hole's_images_already_included_eV": 0.0}}], "agreement_of_the_functionals": {"shifts_whose_sign_they_agree_on": 2, "shifts_whose_sign_they_disagree_on": 0, "other_shifts_within_0.1_eV_of_zero_in_one_or_more": 1, "their_mean_span": "0.14 eV, or 23% of the shifts' mean size"}, "clean_face's_top_atoms'_binding_energies_in_r²SCAN_eV": ["Pt bonded to 9 Pt, 0.0 Å deep: 70.72", "Pt bonded to 12 Pt, 2.3 Å deep: 71.01"], "structure": {"about": "In Å, with z along the outward normal. The atoms with lines are numbered, and the rest of the species and the slab's nearest atoms follow.", "cell_ang": [[11.102, 0.0, 0.0], [-5.551, 9.615, 0.0], [0.0, 0.0, 21.0]], "atoms": ["O1 0.00 0.00 0.00", "C2 1.05 0.65 0.74", "Pt3 0.16 -0.04 -2.26", "H 1.20 1.67 0.40", "H 0.80 0.62 1.80", "H 1.96 0.07 0.56", "H -0.82 0.51 0.10", "Pt 0.14 -1.62 -4.56", "Pt 1.55 -2.45 -2.31", "Pt 2.95 -0.03 -2.31", "Pt 1.52 0.77 -4.56", "Pt 1.55 2.40 -2.31", "Pt -1.25 -2.45 -2.31", "Pt -2.65 -0.03 -2.31", "Pt -1.25 2.39 -2.30", "Pt -1.24 0.78 -4.57"]}, "run_times": ["the ground state of a slab in VASP, in PBEsol and then RPBE and then r²SCAN (70 atoms): 1,744 s on 16 vCPUs (Intel Xeon).", "a core hole of a slab in VASP, in PBEsol and then RPBE and then r²SCAN, 3 runs (70 atoms): 1,579 to 1,909 s each on 16 vCPUs (AMD EPYC, Intel Xeon)."]}